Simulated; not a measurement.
{"series": "Crystals in F-43m with 1 Ag, 1+1 Li and 1 X in the primitive cell (further candidates)", "what_changes": "the element X, and at times its site or the structure's type", "about": "These values are gathered from the members' own records, and the series may have further members that aren't given here. A pair of members is compared in the methods that have both. The methods disagree on it if two put it in opposite orders, each by more than any stated margin, and it's otherwise too close to tell if one is within that margin. Signs are counted likewise. A percentage is null where the mean size is within the margin. Agreement between methods doesn't show that they're right.", "quantities": [{"quantity": "the mean ρλ at 295 K, in 1e-16 Ω m²", "methods_and_checks": ["Plane-wave PAW DFT, on perfect crystals, each at its functional's own 0 K lattice."], "members": [{"member": "Li2AgAl (space group F-43m)", "note": "In HSE06 the program warned of a possible lower state, with a gap or unpaired spins, though true metals can get that warning too. A search of the primitive cell found none.", "r²SCAN": 8.88, "PBEsol": 8.77, "RPBE": 9.21, "r²SCAN with spin–orbit coupling": 8.91, "LAK": 8.85, "TASK": 8.9, "HSE06": 8.85}, {"member": "Li2AgIn (space group F-43m)", "note": "In HSE06 the program warned of a possible lower state, with a gap or unpaired spins, though true metals can get that warning too. A search of the primitive cell found none.", "r²SCAN": 9.79, "PBEsol": 9.59, "RPBE": 10.3, "r²SCAN with spin–orbit coupling": 9.83, "LAK": 9.67, "TASK": 9.84, "HSE06": 9.73}, {"member": "Li2AgSn (space group F-43m)", "r²SCAN": 12.2, "PBEsol": 11.9, "RPBE": 12.7, "r²SCAN with spin–orbit coupling": 12.4, "LAK": 12.2, "TASK": 12.2, "HSE06": 12.2}], "agreement": {"margin": 0.05, "all methods": {"on_each_member's_sign": {"agree": 3, "disagree": 0}, "on_each_pair's_order": {"agree": 3, "disagree": 0}}, "PBEsol against r²SCAN": {"on_each_member's_sign": {"agree": 3, "disagree": 0}, "on_each_pair's_order": {"agree": 3, "disagree": 0}, "mean_difference": -0.203, "mean_absolute_difference_as_percent_of_the_mean_size": 2.0, "mean_absolute_difference_in_changes_between_members_as_percent_of_their_mean_size": 5.7}, "RPBE against r²SCAN": {"on_each_member's_sign": {"agree": 3, "disagree": 0}, "on_each_pair's_order": {"agree": 3, "disagree": 0}, "mean_difference": 0.447, "mean_absolute_difference_as_percent_of_the_mean_size": 4.3, "mean_absolute_difference_in_changes_between_members_as_percent_of_their_mean_size": 5.4}, "r²SCAN with spin–orbit coupling against r²SCAN": {"on_each_member's_sign": {"agree": 3, "disagree": 0}, "on_each_pair's_order": {"agree": 3, "disagree": 0}, "mean_difference": 0.09, "mean_absolute_difference_as_percent_of_the_mean_size": 0.9, "mean_absolute_difference_in_changes_between_members_as_percent_of_their_mean_size": 5.1}, "LAK against r²SCAN": {"on_each_member's_sign": {"agree": 3, "disagree": 0}, "on_each_pair's_order": {"agree": 3, "disagree": 0}, "mean_difference": -0.05, "mean_absolute_difference_as_percent_of_the_mean_size": 0.5, "mean_absolute_difference_in_changes_between_members_as_percent_of_their_mean_size": 3.6}, "TASK against r²SCAN": {"on_each_member's_sign": {"agree": 3, "disagree": 0}, "on_each_pair's_order": {"agree": 3, "disagree": 0}, "mean_difference": 0.0233, "mean_absolute_difference_as_percent_of_the_mean_size": 0.2, "mean_absolute_difference_in_changes_between_members_as_percent_of_their_mean_size": 1.5}, "HSE06 against r²SCAN": {"on_each_member's_sign": {"agree": 3, "disagree": 0}, "on_each_pair's_order": {"agree": 3, "disagree": 0}, "mean_difference": -0.03, "mean_absolute_difference_as_percent_of_the_mean_size": 0.3, "mean_absolute_difference_in_changes_between_members_as_percent_of_their_mean_size": 1.8}}}, {"quantity": "the bulk's mean phonon-limited resistivity at 295 K, in µΩ cm", "methods_and_checks": ["Plane-wave PAW DFT, on perfect crystals, each at its functional's own 0 K lattice. The linearised Boltzmann equation was solved with harmonic phonons and their couplings from density-functional perturbation theory. It leaves out thermal expansion, anharmonicity, defects, and scattering by other electrons or by spins. A mean resistivity is that of the mean conductivity. A mean free path is the Fermi surface's ρλ over the resistivity, unless it's weighted by the current. This method missed its lab check. At room temperature the main method differed from the measured phonon-limited resistivities of 10 compounds by a factor of 1.6 on average (7 too low). Studies of one compound can differ by 70%. It differed from 16 less certain values, most of which include defects' resistance, by a factor of 1.9 on average (15 too low)."], "members": [{"member": "Li2AgAl (space group F-43m)", "r²SCAN": 6.62, "PBEsol": 6.37, "RPBE": 7.41, "r²SCAN with spin–orbit coupling": 6.67}, {"member": "Li2AgIn (space group F-43m)", "r²SCAN": 7.87, "PBEsol": 7.52, "RPBE": 9.73, "r²SCAN with spin–orbit coupling": 8.02}, {"member": "Li2AgSn (space group F-43m)", "r²SCAN": 8.99, "PBEsol": 8.43, "RPBE": 10.8, "r²SCAN with spin–orbit coupling": 9.43}], "agreement": {"margin": 0.05, "all methods": {"on_each_member's_sign": {"agree": 3, "disagree": 0}, "on_each_pair's_order": {"agree": 3, "disagree": 0}}, "PBEsol against r²SCAN": {"on_each_member's_sign": {"agree": 3, "disagree": 0}, "on_each_pair's_order": {"agree": 3, "disagree": 0}, "mean_difference": -0.387, "mean_absolute_difference_as_percent_of_the_mean_size": 4.9, "mean_absolute_difference_in_changes_between_members_as_percent_of_their_mean_size": 13.1}, "RPBE against r²SCAN": {"on_each_member's_sign": {"agree": 3, "disagree": 0}, "on_each_pair's_order": {"agree": 3, "disagree": 0}, "mean_difference": 1.49, "mean_absolute_difference_as_percent_of_the_mean_size": 19.0, "mean_absolute_difference_in_changes_between_members_as_percent_of_their_mean_size": 45.1}, "r²SCAN with spin–orbit coupling against r²SCAN": {"on_each_member's_sign": {"agree": 3, "disagree": 0}, "on_each_pair's_order": {"agree": 3, "disagree": 0}, "mean_difference": 0.213, "mean_absolute_difference_as_percent_of_the_mean_size": 2.7, "mean_absolute_difference_in_changes_between_members_as_percent_of_their_mean_size": 16.5}}}, {"quantity": "the mean resistivity of a 10 nm square line with diffuse walls at 295 K, in µΩ cm", "methods_and_checks": ["Plane-wave PAW DFT, on perfect crystals, each at its functional's own 0 K lattice. Each film or square line is a flawless single crystal at 295 K, with the bulk's bands, and with walls that are assumed to scatter every electron diffusely. Grain boundaries, liners, surface states and confinement are left out, so the narrowest widths only show that model's limit. It's solved in the relaxation-time approximation, in which each state takes the transport time of the nearest patch of the Fermi surface in the bulk's full Boltzmann solution for scattering by phonons. A mean is over 192 evenly spread orientations, as for long grains in series. This model passed its lab check on elemental metals' films. With diffuse faces the main method differed from 16 measured rises in resistivity of thin single-crystal films, of 6 elemental metals and nearly all from one laboratory, by 39% on average (12 too low), where our limit for passing is 50%, and gave about half of the one magnet's. It differed from 12 less certain values by a factor of 1.5 on average. An earlier study of this model missed a stricter limit on more films. Lines are unchecked. No compound has a firm check."], "members": [{"member": "Li2AgAl (space group F-43m)", "r²SCAN": 15.1, "PBEsol": 14.8, "RPBE": 16.2, "r²SCAN with spin–orbit coupling": 15.2}, {"member": "Li2AgIn (space group F-43m)", "r²SCAN": 17.2, "PBEsol": 16.7, "RPBE": 19.5, "r²SCAN with spin–orbit coupling": 17.4}, {"member": "Li2AgSn (space group F-43m)", "r²SCAN": 20.7, "PBEsol": 19.9, "RPBE": 22.9, "r²SCAN with spin–orbit coupling": 21.4}], "agreement": {"margin": 0.2, "all methods": {"on_each_member's_sign": {"agree": 3, "disagree": 0}, "on_each_pair's_order": {"agree": 3, "disagree": 0}}, "PBEsol against r²SCAN": {"on_each_member's_sign": {"agree": 3, "disagree": 0}, "on_each_pair's_order": {"agree": 3, "disagree": 0}, "mean_difference": -0.533, "mean_absolute_difference_as_percent_of_the_mean_size": 3.0, "mean_absolute_difference_in_changes_between_members_as_percent_of_their_mean_size": 8.9}, "RPBE against r²SCAN": {"on_each_member's_sign": {"agree": 3, "disagree": 0}, "on_each_pair's_order": {"agree": 3, "disagree": 0}, "mean_difference": 1.87, "mean_absolute_difference_as_percent_of_the_mean_size": 10.6, "mean_absolute_difference_in_changes_between_members_as_percent_of_their_mean_size": 21.4}, "r²SCAN with spin–orbit coupling against r²SCAN": {"on_each_member's_sign": {"agree": 3, "disagree": 0}, "on_each_pair's_order": {"agree": 3, "disagree": 0}, "mean_difference": 0.333, "mean_absolute_difference_as_percent_of_the_mean_size": 1.9, "mean_absolute_difference_in_changes_between_members_as_percent_of_their_mean_size": 10.7}}}]}